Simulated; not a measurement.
{"property": "core-level binding energies and their shifts (XPS)", "surface": "bare Pt(111)", "species": "N2O (nitrous oxide), after a reaction on the surface. It is split into N2 (bonded to the surface's Pt) and O (bonded to the surface's Pt). Within the adsorbate 1 N–O bond opened.", "structure_from": "r²SCAN+rVV10 in our DFT code relaxed it, after a search with a learned potential. That search was for the whole adsorbate and met this product on the way, so other products may lie lower, and the barrier to it wasn't calculated. In that functional it lies at -1.66 eV from the clean slab and the free adsorbate.", "series": ["Core levels of the products of the adsorption of oxidants on bare Pt(111), changing the oxidant", "Core levels of the products of the adsorption of N2O on the close-packed faces of bare metals, changing the metal"], "slab": "The slab was cut from the bulk crystal, with 4 atomic layers. The lowest 2 are held at the bulk's places. Here its cell has 64 Pt, 2 N and O in all, on 1.07 nm², which makes 0.94 of the added species per nm².", "definition": "A binding energy is the energy that takes one electron out of that atom's core shell, with the other electrons relaxed and the nuclei held, as in the main line of an X-ray photoelectron spectrum (XPS). It counts from the Fermi level. For a shift from a gas, the clean face's work function is added. A shift is this line less the other, so that a positive one is a higher binding energy. Its initial-state part is the change in the depth of the shell's Kohn–Sham level without a hole, and its final-state part is the rest, which is negative where the hole is better screened. Satellites, multiplets and vibrations are left out.", "method": "Plane-wave PAW DFT in VASP 6.6.1, in r²SCAN, RPBE and PBEsol, all on that one structure, with a cutoff of 450 eV, real-space projectors, Gaussian smearing of 0.15 eV, a Γ-centred 3×3 mesh, and the Coulomb kernel cut off across the vacuum. The PAW files are Pt, N_GW and O. Each energy is the difference of two self-consistent total energies, with and without the hole (ΔSCF). The hole is spherical and has no spin, and the rest of the core is frozen. The runs have no spin. The electron goes to the Fermi level. Our own classical correction, for a charge and its mirror image with the calculated dipole, takes out the repulsion of the hole's periodic images. Charges are Bader's, from critic2, and count the hole's own. They're only a rough guide to a shift, since a hole makes its atom's basin swell, and the border between two atoms of one element moves easily. So a species' gain of Bader electrons overstates what the hole draws from the slab, most of all where its atom is bonded to the surface. A bond here is a distance within about 0.4 Å of the sum of two covalent radii.", "scale": "The calculation gives only differences, so each functional is made to match one measured line of each element, which no shift depends on: O 1s at 539.9 eV in H2O gas (as given by Ozaki et al., 2016); N 1s at 405.52 eV in NH3 gas (as given by Jana and Herbert, 2023); Pt 4f7/2 at 71.07 eV from the Fermi level in platinum (as given by NIST Technical Note 1289).", "known_errors": "Our lab check was on faces of metals, clean and with atoms or small molecules. r²SCAN missed 19 measured shifts of the substrate's own top atoms by 0.07 eV on average, or 20% of their mean size (RPBE by 0.06 eV and PBEsol by 0.06 eV), and by 0.1 at most, and had the right sign in 15 of the 15 of 0.2 eV or more. It missed 34 binding energies by 0.20 eV on average, or 0.05% (RPBE by 0.26 eV and PBEsol by 0.27 eV), and by 0.7 at most. In a change of those from one species or surface to another it missed by 0.29 eV, or 23% of the changes' mean size. That met our own marks. On the molecules by which we chose the PAW files, r²SCAN's shifts differed on average from those of all-electron PySCF, whose whole core relaxes, by 0.03 eV for O (2%; 8 molecules; 0.05 eV in the final-state part alone), 0.04 eV for N (1%; 8 molecules; 0.02 eV in the final-state part alone) and 0.03 eV for Pt (2%; 3 molecules; 0.05 eV in the final-state part alone). In tests on Al, Cu or Ru, a line moved by 0.02 eV on average and 0.07 at most with the holes twice as far apart, at the same coverage (6 holes, in PBEsol); by 0.01 eV on average and 0.02 at most with a finer k-mesh (6 holes, in PBEsol); by 0.04 eV on average and 0.14 at most with a cutoff of 600 eV and exact projectors (6 holes, in r²SCAN). At the top of a tall species the holes' distance moved one by 0.11 eV. No thicker slab of a metal was tested. No shift of a surface species from a free molecule was checked against measurements, and such a one also has the error of the face's vacuum level. The lines are for this coverage, and include the field of the species in the other cells. In three PBEsol tests outside metals, a quarter of the coverage moved a line by 0.14 to 0.37 eV, or 14 to 27% of the species' change to the vacuum level. A line also depends on its structure: bonds 0.02 Å shorter moved one molecule's Hf 4f by 0.22 eV.", "substrate": {"about": "Its own lines are of a hole in a supercell of 64 atoms of the bulk crystal, at the slab's calculated lattice. The scales' crystals have lattices of their own, so even a pure metal's line can differ a little from the one that sets its scale.", "binding_energy_eV": {"Pt 4f7/2": {"r²SCAN": 71.06, "RPBE": 71.06, "PBEsol": 71.06}}, "clean_face's_work_function_eV": {"r²SCAN": 5.79, "RPBE": 5.53, "PBEsol": 5.84}, "work_function_with_the_species_in_r²SCAN_eV": 5.65}, "lines": [{"line": "O 1s", "atom": "O1", "which_is": "O, bonded to 3 Pt of the surface", "atoms_like_it_with_itself": 1, "bond_lengths_ang": {"surface Pt": [2.03, 2.03, 2.04]}, "height_over_the_clean_face's_outermost_heavy_atom_ang": 1.2, "binding_energy_eV": {"r²SCAN": 529.93, "RPBE": 530.08, "PBEsol": 530.31}, "shifts": [{"from": "free N2O's O bonded to N", "eV": {"r²SCAN": -6.08, "RPBE": -6.03, "PBEsol": -5.67}, "initial-state_part_in_r²SCAN_eV": 0.1, "final-state_part_in_r²SCAN_eV": -6.18}], "in_r²SCAN": {"bader_charge_without_and_with_the_hole_e": [-0.7, -0.61], "species'_gain_of_bader_electrons_with_the_hole": 0.92, "correction_for_the_hole's_images_already_included_eV": 0.0}}, {"line": "N 1s", "atom": "N2", "which_is": "N in N2, bonded to N, and to Pt of the surface", "atoms_like_it_with_itself": 1, "bond_lengths_ang": {"N": [1.1], "surface Pt": [1.96]}, "height_over_the_clean_face's_outermost_heavy_atom_ang": 2.1, "binding_energy_eV": {"r²SCAN": 400.78, "RPBE": 400.56, "PBEsol": 400.73}, "shifts": [{"from": "free N2O's N bonded to N", "eV": {"r²SCAN": -1.95, "RPBE": -2.17, "PBEsol": -1.91}, "initial-state_part_in_r²SCAN_eV": 2.19, "final-state_part_in_r²SCAN_eV": -4.14}], "in_r²SCAN": {"bader_charge_without_and_with_the_hole_e": [-0.46, -0.72], "species'_gain_of_bader_electrons_with_the_hole": 0.91, "correction_for_the_hole's_images_already_included_eV": 0.0}}, {"line": "N 1s", "atom": "N3", "which_is": "N in N2, bonded to N", "atoms_like_it_with_itself": 1, "bond_lengths_ang": {"N": [1.1]}, "height_over_the_clean_face's_outermost_heavy_atom_ang": 3.2, "binding_energy_eV": {"r²SCAN": 399.39, "RPBE": 399.24, "PBEsol": 399.35}, "shifts": [{"from": "free N2O's N bonded to N", "eV": {"r²SCAN": -3.34, "RPBE": -3.5, "PBEsol": -3.28}, "initial-state_part_in_r²SCAN_eV": 1.19, "final-state_part_in_r²SCAN_eV": -4.53}], "in_r²SCAN": {"bader_charge_without_and_with_the_hole_e": [0.39, -0.57], "species'_gain_of_bader_electrons_with_the_hole": 0.94, "correction_for_the_hole's_images_already_included_eV": 0.0}}, {"line": "Pt 4f7/2", "atom": "Pt4", "which_is": "surface Pt bonded to 9 Pt, and to O of the species", "atoms_like_it_with_itself": 3, "bond_lengths_ang": {"Pt": "2.71 to 2.98", "species O": [2.03]}, "height_over_the_clean_face's_outermost_heavy_atom_ang": 0.1, "binding_energy_eV": {"r²SCAN": 71.19, "RPBE": 71.15, "PBEsol": 71.15}, "shifts": [{"from": "the substrate's own line", "eV": {"r²SCAN": 0.13, "RPBE": 0.09, "PBEsol": 0.09}, "initial-state_part_in_r²SCAN_eV": 0.07, "final-state_part_in_r²SCAN_eV": 0.06}], "in_r²SCAN": {"bader_charge_without_and_with_the_hole_e": [0.19, 0.2], "correction_for_the_hole's_images_already_included_eV": 0.0}}, {"line": "Pt 4f7/2", "atom": "Pt5", "which_is": "surface Pt bonded to 9 Pt, and to N of the species", "atoms_like_it_with_itself": 1, "bond_lengths_ang": {"Pt": "2.78 to 2.89", "species N": [1.96]}, "height_over_the_clean_face's_outermost_heavy_atom_ang": 0.1, "binding_energy_eV": {"r²SCAN": 71.58, "RPBE": 71.53, "PBEsol": 71.52}, "shifts": [{"from": "the substrate's own line", "eV": {"r²SCAN": 0.51, "RPBE": 0.47, "PBEsol": 0.46}, "initial-state_part_in_r²SCAN_eV": 0.38, "final-state_part_in_r²SCAN_eV": 0.13}], "in_r²SCAN": {"bader_charge_without_and_with_the_hole_e": [0.15, 0.18], "correction_for_the_hole's_images_already_included_eV": 0.0}}], "agreement_of_the_functionals": {"shifts_whose_sign_they_agree_on": 4, "shifts_whose_sign_they_disagree_on": 0, "other_shifts_within_0.1_eV_of_zero_in_one_or_more": 1, "their_mean_span": "0.20 eV, or 8% of the shifts' mean size"}, "clean_face's_top_atoms'_binding_energies_in_r²SCAN_eV": ["Pt bonded to 9 Pt, 0.0 Å deep: 70.72", "Pt bonded to 12 Pt, 2.3 Å deep: 71.01"], "structure": {"about": "In Å, with z along the outward normal. The atoms with lines are numbered, and the rest of the species and the slab's nearest atoms follow.", "cell_ang": [[11.102, 0.0, 0.0], [-5.551, 9.615, 0.0], [0.0, 0.0, 20.0]], "atoms": ["O1 0.00 0.00 0.00", "N2 2.73 1.58 0.84", "N3 2.70 1.56 1.95", "Pt4 -0.10 1.66 -1.16", "Pt5 2.78 1.61 -1.11", "Pt 1.38 -0.92 -1.16", "Pt -1.48 -0.86 -1.11", "Pt -1.43 4.02 -1.24", "Pt -2.84 1.61 -1.25", "Pt -1.39 2.39 -3.51", "Pt 5.56 1.58 -1.25", "Pt 4.15 4.03 -1.25", "Pt 1.34 4.04 -1.26", "Pt 4.11 2.37 -3.48", "Pt 1.37 2.38 -3.47", "Pt 4.17 -0.86 -1.25", "Pt 2.74 0.00 -3.47", "Pt -0.03 -0.02 -3.50", "Pt 5.53 6.35 -1.25"]}, "run_times": ["the ground state of a slab in VASP, in PBEsol and then RPBE and then r²SCAN (67 atoms): 1,331 s on 16 vCPUs (AMD EPYC).", "a core hole of a slab in VASP, in PBEsol and then RPBE and then r²SCAN, 5 runs (67 atoms): 1,398 to 3,346 s each on 16 vCPUs (AMD EPYC, Intel Xeon)."]}